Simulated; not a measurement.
{"formula": "Fr2SrF4", "space_group": "I4/mmm", "property": "refractive index and optical absorption", "method": {"name": "r²SCAN by independent particles, moved to HSE06's gap, without excitons, local fields, phonons or spin–orbit coupling", "program": "dft", "known_error": "In our tests on 54 crystals with direct gaps over 1.2 eV, it missed the refractive index measured below the gap by 3% on average, while Abbe numbers were about a quarter too high, and absorption near the edge was often only half the measured."}, "notes": ["The onsets rest on HSE06's gap, which is too narrow in such halides, and leave out excitons, which lower a real edge and so take back part of that error. In our tests on five, that gap lay from 1.5 eV under the measured edge of absorption to 0.3 above it.", "The remaining notes are on the crystal's structure and ground state.", "Nearly all the compounds of Fr from which the hull is built are copies of like elements' compounds, so a missing competing phase is likelier than usual.", "The gap of a halide in r²SCAN is typically 25 to 35% too narrow, by our tests.", "With spin–orbit coupling a gap in r²SCAN is usually too narrow, so it needn't be nearer the real one than the gap without."], "caution": "Some of these results are doubtful; see the notes after them.", "values": {"refractive_index_at_long_wavelengths": 1.53, "electronic_permittivity": 2.33, "refractive_index_at_589_nm": 1.54, "birefringence_at_long_wavelengths": 0.003, "birefringence_at_589_nm": 0.003, "abbe_number": 78, "onset_of_direct_absorption_at_1_per_μm_eV": 7.31, "onset_above_band_gap_eV": 0.26, "onset_of_direct_absorption_at_10_per_μm_eV": 8.51, "direct_absorption_at_589_nm_per_μm": 0, "efficiency_of_an_ideal_solar_cell_0.5_μm_thick_by_direct_absorption_percent": 0.0}, "structure": {"cell": {"a": 4.756, "c": 15.302}, "sites": [["Fr", "4e", 0, 0, 0.3509], ["Sr", "2a", 0, 0, 0], ["F", "4c", 0, 0.5, 0], ["F", "4e", 0, 0, 0.1572]], "relaxed_in": "r²SCAN", "starting_structure": "a guess, made by putting other elements into another crystal's structure, with its cell estimated from like compounds, by learned potentials and a fit to DFT's volumes"}, "ground_state": {"method": "r²SCAN", "program": "dft", "energy_above_hull_meV_per_atom": 7, "magnetic_order": "none"}, "notes_on_the_results": {"notes": ["Every transition is moved up by 1.16 eV, which makes the least direct gap 7.17 eV, as in HSE06. The band gap in HSE06 is 7.05 eV, and without phonons nothing is absorbed between the two.", "The transition across r²SCAN's least direct gap, at Γ, is allowed: its Kane energy 2|p|²/m is 1.28 eV, as a mean over polarisations (0.00 across c and 3.8 along c).", "Some polarisation reaches 1 per μm at 7.19 eV, and at 7.35 eV all of them do, a spread of 0.16 eV. By axis, it is first reached at 7.35 eV across c and 7.19 eV along c.", "Up to 14 eV, the mean ε₂, smoothed by 0.1 eV, has peaks of 2.3 at 11.4 eV and 3.1 at 13.4 eV.", "Spin–orbit coupling, which is left out, narrows the least direct gap by 0.15 eV, and may move the onsets by as much."]}, "run_times": {"this_property": ["HSE06 single point with band energies (7 atoms, 32 k-points, bands at 2 k-points): 9 s on 16 vCPUs (Intel Xeon).", "r²SCAN single point with independent-particle optics, 2 runs (7 atoms, 100 k-points): 14 s (1 k-point for the optics, 26 empty bands) and 2.5 min (40 empty bands, k·p interpolation between the k-points) on 4 vCPUs (Intel Xeon).", "Together these used 13 vCPU-minutes."]}}